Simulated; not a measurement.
{"formula": "K2GeSi3O9", "space_group": "P6_3/m", "property": "spin–orbit splittings at the band edges", "method": {"name": "r²SCAN with spin–orbit coupling", "program": "dft", "known_error": "In our tests on 11 semiconductors with no atom heavier than tellurium, r²SCAN's split-off energies were typically 5% under the measured ones (in Carrier and Wei, arXiv:cond-mat/0403409), while its gaps are usually too narrow, and its spin splittings have had only one test against measurement (Sakano et al., arXiv:1205.3005)."}, "notes": ["The bands, and so the gap, were made self-consistent with spin–orbit coupling, with no atom moved.", "The crystal has an inversion, which with time reversal keeps every level twofold, so no band's spins are split.", "The remaining notes are on the crystal's structure and ground state.", "The gap in r²SCAN is typically 20 to 30% too narrow, by our tests."], "values": {"r²SCAN_gap_without_the_coupling_eV": 5.18, "r²SCAN_gap_with_the_coupling_eV": 5.18, "valence_top_at": "M", "conduction_bottom_at": "Γ", "valence_spin_splitting_meV": 0, "valence_spin_splitting_coefficient_α_eV_Å": 0, "conduction_spin_splitting_meV": 0, "conduction_spin_splitting_coefficient_α_eV_Å": 0}, "structure": {"cell": {"a": 6.701, "c": 9.73}, "sites": [["K", "4f", "1/3", "2/3", 0.0567], ["Ge", "2b", 0, 0, 0], ["Si", "6h", 0.371, 0.1292, 0.25], ["O", "6h", 0.4887, 0.4112, 0.25], ["O", "12i", 0.018, 0.7779, 0.6088]], "relaxed_in": "r²SCAN", "starting_structure": "a guess, made by putting other elements into another crystal's structure, and relaxing or resizing it with learned potentials"}, "ground_state": {"method": "r²SCAN", "program": "dft", "energy_above_hull_meV_per_atom": 0, "magnetic_order": "none"}, "notes_on_the_results": {"notes": ["Without the coupling, neither edge is a threefold level that lies clear of the other bands, so no split-off energy is given."]}, "run_times": {"this_property": ["r²SCAN+SOC single point with band energies (30 atoms, 48 k-points, with a search for the band edges over many further k-points): 13 s on 16 vCPUs (AMD EPYC)."]}}